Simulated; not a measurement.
{"formula": "CsDySiS4", "space_group": "P2_12_12_1", "property": "piezoelectric response", "method": {"name": "r²SCAN+rVV10, from the Berry phases and stresses of strained cells, the Born charges and the vibrations at Γ, at 0 K, with the response to a field in r²SCAN", "program": "our DFT code", "known_error": "In our tests of r²SCAN on three crystals like wurtzite, d₃₃ was 2 to 20% from the measured one, and a soft crystal's coefficients, or those whose electrons' and atoms' parts largely cancel, can be much further off; none of those tests used our PAW files with 4f in the core."}, "notes": ["The coefficients are the independent ones of one domain, in Voigt's notation, with x along a and y in the plane of a and b. e is for a held strain, and d for a free crystal. Both change sign in the inverted crystal.", "The remaining notes are on the crystal's structure and ground state.", "Dy is calculated as trivalent, with its 4f electrons held in the core, so their moment and levels are left out. Its PAW file is pslibrary's, regenerated with an added f projector that was set by agreement with VASP.", "The gap in r²SCAN+rVV10 is usually too narrow, but the 4f levels that are left out, above all Pr's and Tb's, can really lie inside a wide gap, and make the real one narrower still."], "caution": "Some of these results are doubtful; see the notes after them.", "values": {"largest_longitudinal_e_C_per_m2": 0.01, "largest_longitudinal_d_pC_per_N": 0.2, "largest_shear_d_pC_per_N": 2.8, "size_of_hydrostatic_d_pC_per_N": 0.0, "largest_longitudinal_g_mV_m_per_N": 2.1, "largest_thickness_coupling_k2_percent": 0.0, "largest_shear_thickness_coupling_k2_percent": 0.0, "largest_clamped_film_e31f_C_per_m2": 0.04, "largest_harvesting_figure_GPa": 0.02, "e_C_per_m2": {"e14": 0.0, "e25": 0.02, "e36": -0.04}, "d_pC_per_N": {"d14": 0.1, "d25": 2.8, "d36": -2.1}, "elastic_constants_GPa": {"C11": 58.0, "C12": 16.4, "C13": 11.2, "C22": 75.8, "C23": 11.7, "C33": 51.4, "C44": 12.0, "C55": 7.2, "C66": 17.2}}, "structure": {"cell": {"a": 6.3, "b": 6.656, "c": 17.561}, "sites": [["Cs", "4a", -0.0009, 0.0102, 0.0313], ["Dy", "4a", 0.2074, 0.5178, 0.7281], ["Si", "4a", 0.21, 0.0201, 0.3332], ["S", "4a", 0.0556, 0.5155, 0.0949], ["S", "4a", 0.0657, 0.7471, 0.8539], ["S", "4a", 0.1036, 0.2458, 0.8449], ["S", "4a", 0.109, 0.0742, 0.22]], "relaxed_in": "r²SCAN+rVV10", "starting_structure": "a measured one from the Crystallography Open Database"}, "ground_state": {"method": "r²SCAN+rVV10", "program": "our DFT code", "energy_above_hull_meV_per_atom": 0, "magnetic_order_without_4f_moments": "none"}, "notes_on_the_results": {"notes": ["The longitudinal e is largest in size along (x, y, z) = (0.58, 0.58, 0.58), at −0.01 C/m². Of that, 0.00 comes from the electrons with the atoms held, and −0.01 from the atoms' shifts.", "A plate's most nearly longitudinal thickness vibration has a coupling k² of under 0.1%, however the plate is cut. A shear thickness vibration's k² is under 0.1% in any cut.", "In a film that its substrate holds in the plane, the transverse coefficient e₃₁,f, which is the charge on its faces for a stretch in the plane, is up to 0.04 C/m² in size, with the film's normal along (x, y, z) = (0.25, 0.25, 0.94). The harvesting figure e₃₁,f²/ε is under 0.1 GPa.", "In size, the largest longitudinal d is 0.2 pC/N, along (x, y, z) = (0.58, 0.58, 0.58). The largest voltage coefficient g of a plate with electrodes on its faces, which is d over the free crystal's permittivity, both along its normal, is 2.1 mV m/N, along (x, y, z) = (0.55, 0.55, 0.64). The largest shear coefficient of any cut is 2.8 pC/N in size, with the field along b, and the shear in the plane normal to the field. The crystal isn't polar, so an equal pressure on all sides gives no polarisation.", "No total e here reaches 0.1 C/m², and two programs' values can differ by 0.02 C/m², so e and the figures that follow from it are rough.", "The lowest vibration at Γ, at 20 cm⁻¹, is too near zero to tell whether the crystal would distort.", "The remaining notes are on the crystal's structure and ground state.", "An estimate puts this formula's other structure higher. It rests on a stored DFT result in our DFT code's r²SCAN, shifted by a fit to the scale of our DFT code's r²SCAN+rVV10. Only the shift depends on a structure that a learned potential relaxed."]}, "run_times": {"this_property": ["Our DFT code, r²SCAN+rVV10 finite-difference Γ-point phonons with their ground state (28 atoms, 12 k-points): 43 min on 16 vCPUs (AMD EPYC).", "Our DFT code, r²SCAN DFPT permittivity and Born charges with their ground state (28 atoms, 12 k-points, 72-point k-mesh for the field's response in a reduced basis): 4.4 min on 16 vCPUs (AMD EPYC).", "Our DFT code, r²SCAN+rVV10 single point with Berry-phase polarisation, 7 runs (28 atoms, 32 k-points): 17 to 26 s each on 16 vCPUs (AMD EPYC), summing to 2.6 min.", "Together these used 13 vCPU-hours."]}}